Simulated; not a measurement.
{"formula": "MgRhIrO6", "space_group": "P-31c", "property": "plasma frequency and Fermi velocity", "method": {"name": "r²SCAN", "program": "The DFT code and BoltzTraP2 26.3.1", "known_error": "In our tests on 28 metals, its plasma frequencies missed the measured ones by 13% in the median and were mostly too high, most of all in the magnets Fe and FeSn, at 1.7 and 2.6 times the measured."}, "notes": ["BoltzTraP2 interpolated the bands from 140 irreducible k-points. The sums over the Fermi surface are at 300 K, without spin–orbit coupling. The plasma frequency is Drude's, unscreened. All electrons are taken to have one mean free path λ, which isn't calculated. Correlations that make electrons heavier are left out.", "These are the figures of the magnetic order that is given, and can change much with that order.", "The remaining notes are on the crystal's structure and ground state.", "Without a U, r²SCAN can turn an insulating oxide or halide with moments into a metal.", "The magnetic orders were compared without spin–orbit coupling, which is strong on Rh and Ir, and can change which is lowest.", "r²SCAN can give a metal moments that are too large, or that the real one lacks, and can choose the wrong order."], "structure": {"cell": {"a": 5.013, "c": 8.417}, "sites": [["Mg", "2c", "1/3", "2/3", 0.25], ["Rh", "2b", 0, 0, 0], ["Ir", "2d", "2/3", "1/3", 0.25], ["O", "12i", 0.0116, 0.3425, 0.6243]], "relaxed_in": "r²SCAN", "starting_structure": "a calculated one from the Alexandria database"}, "values": {"plasma_frequency_eV": 2.01, "rms_fermi_velocity_1e5_m_per_s": 1.77, "resistivity_times_mean_free_path_1e-16_ohm_m2": 22.7, "lowest_plasma_frequency_eV": 2.0, "highest_plasma_frequency_eV": 2.04, "resistivity_times_mean_free_path_along_best_axis_1e-16_ohm_m2": 22.5, "resistivity_times_mean_free_path_along_worst_axis_1e-16_ohm_m2": 22.8, "spin_polarisation_of_current_percent": 4}, "ground_state": {"method": "r²SCAN", "program": "dft", "energy_above_hull_meV_per_atom": 109, "magnetic_order": "ferromagnetic"}, "notes_on_the_results": {"notes": ["The plasma frequency is 2.00 eV in the ab plane and 2.04 along c, with a root mean square of 2.01.", "The resistivity times λ is 22.8 × 10⁻¹⁶ Ω m² in the ab plane and 22.5 along c, with a harmonic mean of 22.7.", "The mean plasma frequency is 1.45 eV for the majority spin and 1.39 eV for the minority spin, which add in squares. In these sums the two spins have 0.29 and 0.21 states per eV and atom, with root-mean-square velocities of 1.67 and 1.91 × 10⁵ m/s. With one relaxation time, the current's spin polarisation is 4%, in favour of the majority spin."]}, "run_times": {"this_property": ["r²SCAN single point with band energies, 3 runs (18 atoms, 600 k-points, spin-polarised): from 21 s (bands at 62 k-points) to 66 s (bands at 320 k-points) on 16 vCPUs (Intel Xeon), summing to 1.9 min.", "BoltzTraP2, band interpolation and Boltzmann transport, 2 runs (18 atoms, 14 bands): 9 s (62 irreducible k-points) and 10 s (140 irreducible k-points) on 4 vCPUs (Intel Xeon).", "Together these used 31 vCPU-minutes."]}}